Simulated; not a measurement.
{"title": "On α-AlF₃(01-12) with one added AlF₃ unit, one Al atom takes 2 PEt₃", "sort": "ligand addition", "process": "A model of a step in thermal atomic layer etching. Materials and reagents are varied systematically, so this pair needn't be a known or workable etch.", "surface": "α-AlF₃(01-12) with one added AlF₃ unit. The reacting atom is the added Al. It starts with 5 F as neighbours, of which 1 F is terminal.", "notation": "Each energy is that of its equation's right side less the left, so it's negative where energy is released. What isn't in square brackets is a gas. PEt₃ is triethylphosphine.", "series": [{"series": "On fluorides and fluorinated surfaces, a metal atom takes 2 PEt₃", "what_changes": "the surface", "here": "α-AlF₃(01-12) with one added AlF₃ unit"}, {"series": "On surfaces of AlF₃, a metal atom takes 2 PEt₃", "what_changes": "the face or the site", "here": "α-AlF₃(01-12) with one added AlF₃ unit"}, {"series": "On α-AlF₃(01-12) with one added AlF₃ unit, one Al atom takes 2 of a neutral base", "what_changes": "the ligand", "here": "PEt₃"}, {"series": "On α-AlF₃(01-12) with one added AlF₃ unit, one Al atom takes one PEt₃ after another", "what_changes": "their number", "here": 2}], "method": {"slab": "The slab was cut from the crystal, at r²SCAN+rVV10's lattice, as a stoichiometric and nonpolar one whose ending the learned potential PET-MAD chose. Both its sides were relaxed in r²SCAN+rVV10 before its lowest atoms were held. One formula unit was then put on top, in the lowest place that the potential found, as a model of a rough surface. For this record DFT relaxed all but the 56 held atoms of the slab's 196 (Al₄₉F₁₄₇), in a periodic cell of 13.87 by 13.87 Å at 88° (1.92 nm²) that is 32.5 Å high.", "dft": "Plane-wave PAW DFT in our DFT code, with a cutoff of 570 eV (around which the plane waves fade out), the Γ point alone, Gaussian smearing of 0.02 eV and a dipole correction. Each gas is one molecule in a box, at the same cutoff. Structures were converged on r²SCAN+rVV10's own forces, to 0.03 eV/Å unless a doubt says otherwise, by our optimiser, in which a learned potential only chooses the next point. Each energy is then a single point with a search for lower electronic states, magnetic ones included. The values in HSE06-D3(BJ), rev-vdW-DF2, RPBE and ωB97M-V are such single points on r²SCAN+rVV10's structures, and not those methods' own minima or saddles. RPBE has no dispersion term, so can put a state that dispersion binds, as it does a large adsorbed molecule, far too high.", "search": "Each changed surface was searched with the potential PET-MAD-S 1.6, learned from r²SCAN without spin, with D3(BJ) added, in 288 to 624 relaxations from random starts, short hot dynamics, ligands placed anew and hops of anions. Only forms in which every ligand is whole and bonded to the reacting atom, and no other metal atom has moved by over 1.6 Å, were counted. Those counts include a deeper search, from new starts and with more moves of anions, for the surface with 2 PEt₃ on its Al atom and the surface without its Al atom and 3 F. The vacancy was also searched without the limit on moves, which gained 0.1 eV at most. More starts were then made from these states' forms and their relatives' (with other ligands, or more or fewer, on this slab or a like one), and most were first relaxed and ranked with a second learned potential. Such a start led DFT to the given form of [the surface with 1 PEt₃ on its Al atom]. This record's counts and times leave out that ranking, and the starts that weren't kept. Molecules' shapes and spins were searched with the learned potential OrbMol-v2. DFT relaxed the lowest one or few of each, and its own lowest is given. A lower form may exist.", "crystal": "The bulk crystal is AlF₃ in the space group R-3c, relaxed in r²SCAN+rVV10, with a 5×5×5 mesh of k-points."}, "known_errors": ["This sort of step hasn't been checked against measurements on surfaces.", "A search with twice the effort and another seed led DFT to a form of one of the changed surfaces over 0.1 eV lower in 11 of 46 repeated cases (by up to 1.33 eV). Those repeats were made without any deeper search. On halides, slabs with 1.5 to 2.1 times the atoms changed 12 cases' energies by 0.076 eV on average (2.1% of their mean size), and by at most 0.22. VASP, on the same structures and where it found the same total moments, changed 26 cases' energies by 0.035 eV on average (1.3% of their mean size), and by at most 0.18. A finer k-mesh changed 24 cases' energies by 0.007 eV on average (0.2% of their mean size), and by at most 0.08.", "With two or more ligands on the atom, one search alone can miss a far lower form. ", "Molecules and crystals passed our check of the changes between like cases, against measured or tabulated enthalpies, which include the vibrations that these energies lack. r²SCAN+rVV10's mean errors, with their shares of the enthalpies' mean size, were 0.17 eV (5%) for 19 sublimations of halides, 0.10 eV (9%) for 13 gaseous dimers and adducts, 0.31 eV (33%) for 9 gas reactions that each exchange two to four F for Cl (half of it from InF₃ alone) and 0.33 eV (35%) for 4 reactions that form gaseous acetylacetonates. In the first two groups its values mostly lie above the enthalpies. On r²SCAN+rVV10's structures the four shares were 4, 8, 50 and 52% in HSE06-D3(BJ); 11, 10, 39 and 46% in rev-vdW-DF2; 43, 42, 41 and 53% in RPBE; 4, 5, 35 and 24% in ωB97M-V.", "Energies are electronic ones, extrapolated to no smearing, with no zero-point, thermal or entropy terms and no spin–orbit coupling. They hold for this slab and coverage, and the slab's size wasn't varied for this case.", "These are differences between minima. No barrier was calculated, nor any decomposition of the ligands, and each gas is the one written molecule, though some would condense or form larger ones."], "values": [{"quantity": "energy to take up the last ligand", "definition": "[the surface with 1 PEt₃ on its Al atom] + PEt₃ → [the surface with 2 PEt₃ on its Al atom]", "eV": {"r²SCAN+rVV10": -1.45, "HSE06-D3(BJ)": -1.46, "rev-vdW-DF2": -1.26, "RPBE": -0.13, "ωB97M-V": -1.39}, "agreement": "The 4 methods with dispersion agree on the sign, and span 0.20 eV, or 14% of r²SCAN+rVV10's value. RPBE, without dispersion, has the same sign as r²SCAN+rVV10."}, {"quantity": "energy for the atom to leave with its ligands", "definition": "[the surface with 2 PEt₃ on its Al atom] → [the surface without its Al atom and 3 F] + AlF₃(PEt₃)₂", "eV": {"r²SCAN+rVV10": 3.87, "HSE06-D3(BJ)": 3.66, "rev-vdW-DF2": 3.29, "RPBE": 1.11, "ωB97M-V": 3.74}, "agreement": "The 4 methods with dispersion agree on the sign, and span 0.58 eV, or 15% of r²SCAN+rVV10's value. RPBE, without dispersion, has the same sign as r²SCAN+rVV10."}, {"quantity": "energy for the atom to leave as its plain halide", "definition": "[the starting surface] → [the surface without its Al atom and 3 F] + AlF₃", "eV": {"r²SCAN+rVV10": 3.51, "HSE06-D3(BJ)": 3.19, "rev-vdW-DF2": 2.85, "RPBE": 1.82, "ωB97M-V": 3.32}, "agreement": "The 4 methods with dispersion agree on the sign, and span 0.66 eV, or 19% of r²SCAN+rVV10's value. RPBE, without dispersion, has the same sign as r²SCAN+rVV10."}, {"quantity": "energy of the whole removal from this site", "definition": "[the starting surface] + 2 PEt₃ → [the surface without its Al atom and 3 F] + AlF₃(PEt₃)₂", "eV": {"r²SCAN+rVV10": 1.04, "HSE06-D3(BJ)": 0.77, "rev-vdW-DF2": 0.67, "RPBE": 0.27, "ωB97M-V": 1.04}, "agreement": "The 4 methods with dispersion agree on the sign, and span 0.37 eV, or 36% of r²SCAN+rVV10's value. RPBE, without dispersion, has the same sign as r²SCAN+rVV10."}, {"quantity": "energy of the whole removal from the bulk crystal", "definition": "[one Al atom's share of the bulk crystal] + 2 PEt₃ → AlF₃(PEt₃)₂", "eV": {"r²SCAN+rVV10": 0.96, "HSE06-D3(BJ)": 0.71, "rev-vdW-DF2": 0.65, "RPBE": 0.27, "ωB97M-V": 0.98}, "agreement": "The 4 methods with dispersion agree on the sign, and span 0.33 eV, or 34% of r²SCAN+rVV10's value. RPBE, without dispersion, has the same sign as r²SCAN+rVV10."}], "notes": ["In the search for the surface with 1 PEt₃ on its Al atom, the learned potential met a form 0.51 eV below the given one, in which a ligand was no longer bonded to the reacting atom, and which DFT didn't calculate. That form was passed over, so the state may be metastable.", "In the search for the surface with 2 PEt₃ on its Al atom, the learned potential met a form 0.53 eV below its own lowest, in which a ligand was no longer bonded to the reacting atom, and which DFT didn't calculate. That form was passed over, so the state may be metastable."], "states": {"about": "All of these are r²SCAN+rVV10's, unless a key names another method. An atom's number is its place in the cell, and a bonded neighbour is any atom within about 1.3 times the sum of the covalent radii. A slab's gap and edges are those of the whole thin slab at its k-points, surface states and underside included, so they aren't the material's own. Where a molecule has no bound empty level, its LUMO is a state of its box. The dipole is the whole cell's, and is positive where its positive end is on top. Numbers differ from state to state. Positions are those of the reacting atom, its ligands and their bonded neighbours, or of the atoms around a vacancy, with the vacuum along +z.", "each": [{"state": "the starting surface", "formula": "Al₄₉F₁₄₇", "bonded_neighbours_Å": {"Al193": "F195 1.63, F181 1.83, F196 1.84, F194 1.84, F183 1.85"}, "bonds_that_tie_it_to_the_surface_Å": {"Al193": [1.83, 1.84, 1.84, 1.85]}, "bader_charges_e": {"Al193": 2.64}, "gap_eV": {"r²SCAN+rVV10": 6.67, "HSE06-D3(BJ)": 8.11}, "band_edges_from_the_vacuum_eV": {"r²SCAN+rVV10": {"highest_filled": -9.94, "lowest_empty": -3.27}, "HSE06-D3(BJ)": {"highest_filled": -11.13, "lowest_empty": -3.02}}, "dipole_e_Å": 0.18, "positions_Å": "F181 3.50 0.83 16.38; F183 1.04 3.36 16.57; Al193 2.30 2.06 16.99; F194 1.07 0.82 16.41; F195 2.34 2.02 18.61; F196 3.59 3.25 16.41"}, {"state": "the surface with 1 PEt₃ on its Al atom", "formula": "Al₄₉PC₆H₁₅F₁₄₇", "other_starts_relaxed_by_dft_lie_higher_by_eV": [0.19, 0.34, 0.41, 0.42], "bonded_neighbours_Å": {"Al193": "F195 1.64, F196 1.73, F181 1.73, P197 2.36"}, "bonds_that_tie_it_to_the_surface_Å": {"Al193": [1.73, 1.73]}, "ligands'_bonds_to_metal_atoms_Å": ["PEt₃: P197–Al193 2.36"], "rise_from_its_starting_place_Å": 0.54, "bader_charges_e": {"Al193": 2.54, "P197": 1.35, "sum over the ligands": 0.19}, "gap_eV": {"r²SCAN+rVV10": 6.51, "HSE06-D3(BJ)": 7.46}, "dipole_e_Å": 2.09}, {"state": "the surface with 2 PEt₃ on its Al atom", "formula": "Al₄₉P₂C₁₂H₃₀F₁₄₇", "other_starts_relaxed_by_dft_lie_higher_by_eV": [0.05, 0.16, 0.71], "bonded_neighbours_Å": {"Al193": "F195 1.67, F196 1.82, F181 1.84, P197 2.47, P219 2.51"}, "bonds_that_tie_it_to_the_surface_Å": {"Al193": [1.82, 1.84]}, "ligands'_bonds_to_metal_atoms_Å": ["PEt₃: P197–Al193 2.47", "PEt₃: P219–Al193 2.51"], "rise_from_its_starting_place_Å": 0.76, "bader_charges_e": {"Al193": 2.5, "P197": 1.38, "P219": 1.43, "sum over the ligands": 0.28}, "gap_eV": {"r²SCAN+rVV10": 5.07, "HSE06-D3(BJ)": 5.86}, "band_edges_from_the_vacuum_eV": {"r²SCAN+rVV10": {"highest_filled": -6.28, "lowest_empty": -1.21}, "HSE06-D3(BJ)": {"highest_filled": -6.81, "lowest_empty": -0.95}}, "dipole_e_Å": 2.45, "positions_Å": "F181 3.68 0.95 16.39; Al193 3.97 2.16 17.74; F195 5.45 1.68 18.34; F196 4.35 3.32 16.39; P197 2.45 0.68 19.00; C198 3.03 0.67 20.74; C199 2.33 -0.31 21.68; C200 0.65 1.09 19.06; C201 -0.31 -0.10 19.14; C202 2.64 -1.06 18.46; C203 4.08 -1.55 18.50; H204 2.92 1.69 21.12; H205 4.10 0.47 20.70; H206 2.75 -0.25 22.68; H207 1.26 -0.09 21.76; H208 2.43 -1.34 21.33; H209 0.53 1.75 19.92; H210 0.44 1.67 18.17; H211 -0.16 -0.69 20.04; H212 -0.19 -0.75 18.27; H213 -1.33 0.27 19.13; H214 1.99 -1.67 19.09; H215 2.21 -1.10 17.46; H216 4.75 -0.95 17.88; H217 4.49 -1.56 19.51; H218 4.13 -2.58 18.13; P219 3.72 4.34 18.96; C220 3.79 4.29 20.79; C221 5.06 3.63 21.30; C222 5.21 5.30 18.47; C223 5.44 6.60 19.23; C224 2.30 5.41 18.55; C225 1.01 5.03 19.26; H226 2.90 3.76 21.14; H227 3.70 5.32 21.15; H228 5.94 4.24 21.06; H229 5.02 3.51 22.38; H230 5.22 2.65 20.85; H231 6.06 4.63 18.55; H232 5.09 5.50 17.41; H233 4.61 7.30 19.09; H234 6.33 7.08 18.84; H235 5.59 6.44 20.30; H236 2.59 6.44 18.76; H237 2.16 5.34 17.46; H238 0.73 3.99 19.06; H239 1.09 5.17 20.34; H240 0.19 5.65 18.90"}, {"state": "PEt₃", "formula": "PC₆H₁₅", "other_starts_relaxed_by_dft_lie_higher_by_eV": [0.1], "bader_charges_e": {"P1": 1.51}}, {"state": "the surface without its Al atom and 3 F", "formula": "Al₄₈F₁₄₄", "bonded_neighbours_Å": {"F180": "Al35 1.66", "F192": "Al45 1.66", "Al45": "F192 1.66, F173 1.84, F169 1.84, F182 1.85, F174 1.86, F168 1.90", "Al34": "F150 1.73, F173 1.76, F149 1.76, F148 1.76, F152 1.76", "Al47": "F146 1.73, F65 1.75, F169 1.76, F145 1.76, F175 1.76", "F182": "Al16 1.76, Al45 1.85", "Al16": "F101 1.73, F102 1.75, F100 1.76, F182 1.76, F103 1.76"}, "gap_eV": {"r²SCAN+rVV10": 6.76, "HSE06-D3(BJ)": 8.2}, "dipole_e_Å": 0.0, "positions_Å": "Al16 -2.95 3.88 14.53; Al34 3.98 3.88 14.53; Al45 0.55 3.86 14.92; Al47 0.38 0.41 14.53; F180 3.59 0.81 16.50; F182 -1.21 4.09 14.41; F192 0.24 4.27 16.49"}, {"state": "AlF₃(PEt₃)₂", "formula": "AlP₂C₁₂H₃₀F₃", "other_starts_relaxed_by_dft_lie_higher_by_eV": [0.08], "bonded_neighbours_Å": {"Al1": "F4 1.70, F3 1.70, F2 1.70, P27 2.51, P5 2.52"}, "bader_charges_e": {"Al1": 2.56, "F2": -0.9, "F3": -0.9, "F4": -0.9, "P5": 1.52, "P27": 1.53}, "homo_lumo_gap_eV": {"r²SCAN+rVV10": 5.54, "HSE06-D3(BJ)": 5.86}, "positions_Å": "Al1 10.13 10.79 9.77; F2 10.65 10.24 8.25; F3 8.77 11.80 9.87; F4 10.97 10.32 11.16; P5 11.61 12.80 9.45; C6 11.19 14.28 10.45; C7 10.62 13.94 11.83; C8 11.57 13.41 7.72; C9 10.15 13.56 7.18; C10 13.40 12.53 9.72; C11 13.76 12.24 11.17; H12 12.08 14.92 10.53; H13 10.45 14.85 9.88; H14 11.31 13.33 12.41; H15 9.70 13.37 11.72; H16 10.40 14.84 12.39; H17 12.12 14.35 7.66; H18 12.11 12.66 7.13; H19 10.16 13.94 6.16; H20 9.56 14.25 7.78; H21 9.63 12.60 7.18; H22 13.95 13.40 9.34; H23 13.67 11.68 9.09; H24 14.82 11.98 11.26; H25 13.17 11.42 11.57; H26 13.58 13.12 11.80; P27 8.66 8.76 9.94; C28 9.42 7.30 9.16; C29 10.73 6.91 9.83; C30 8.26 8.24 11.65; C31 7.49 6.93 11.81; C32 7.03 8.93 9.11; C33 7.17 9.51 7.70; H34 9.61 7.59 8.12; H35 8.71 6.46 9.14; H36 11.22 6.09 9.29; H37 11.42 7.75 9.86; H38 10.58 6.58 10.86; H39 9.21 8.21 12.19; H40 7.70 9.08 12.09; H41 6.52 6.97 11.30; H42 7.29 6.73 12.86; H43 8.05 6.09 11.41; H44 6.52 7.96 9.09; H45 6.44 9.60 9.73; H46 7.64 10.49 7.74; H47 7.78 8.87 7.06; H48 6.19 9.61 7.24"}, {"state": "AlF₃", "formula": "AlF₃", "bonded_neighbours_Å": {"Al1": "F4 1.63, F3 1.63, F2 1.63"}, "bader_charges_e": {"Al1": 2.6, "F4": -0.87}}]}, "run_times": ["r²SCAN+rVV10 relaxation in our DFT code, with the learned potential PET-MAD choosing the steps, 12 runs (192 to 240 atoms): 95 to 1,031 s each on 16 vCPUs (AMD EPYC, AMD EPYC 9755, Intel Xeon).", "r²SCAN+rVV10 single point in our DFT code, with a search for lower electronic states, 12 runs (192 to 240 atoms): 101 to 591 s each on 16 vCPUs (AMD EPYC, AMD EPYC 9755, Intel Xeon, Intel Xeon 6975P-C, Intel Xeon Platinum 8259CL).", "search for low forms with the learned potential PET-MAD and D3(BJ), 7 runs (192 to 240 atoms): 4,066 to 11,210 s each on 16 vCPUs (AMD EPYC).", "search for low forms with the learned potential PET-MAD and D3(BJ) (196 atoms): 4,768 s on 32 vCPUs (AMD EPYC).", "rev-vdW-DF2 single point in our DFT code, with a search for lower electronic states, 5 runs (192 to 240 atoms): 75 to 218 s each on 16 vCPUs (AMD EPYC, AMD EPYC 9755, Intel Xeon 6975P-C).", "RPBE single point in our DFT code, with a search for lower electronic states, 5 runs (192 to 240 atoms): 63 to 131 s each on 16 vCPUs (AMD EPYC, AMD EPYC 9755, Intel Xeon, Intel Xeon 6975P-C).", "HSE06-D3(BJ) single point in our DFT code, with a search for lower electronic states (196 atoms): 17 s on one H200.", "ωB97M-V single point in our DFT code, with a search for lower electronic states (196 atoms): 52 s on one H200.", "HSE06-D3(BJ) single point in our DFT code, with a search for lower electronic states, 2 runs (218 to 240 atoms): 23 to 27 s each on one H100.", "ωB97M-V single point in our DFT code, with a search for lower electronic states, 2 runs (218 to 240 atoms): 59 to 60 s each on one H100.", "search for a molecule's low forms with the learned potential OrbMol-v2, 3 runs (4 to 48 atoms): 21 to 375 s each on 8 vCPUs (AMD EPYC, Intel Xeon).", "r²SCAN+rVV10 relaxation of a molecule in our DFT code, with the learned potential OrbMol-v2 choosing the steps, 5 runs (4 to 48 atoms): 13 to 121 s each on 16 vCPUs (AMD EPYC).", "r²SCAN+rVV10 single point of a molecule in our DFT code, with a search for lower electronic states, 3 runs (4 to 22 atoms): 29 to 63 s each on 8 vCPUs (AMD EPYC).", "rev-vdW-DF2 single point of a molecule in our DFT code, with a search for lower electronic states, 2 runs (4 to 22 atoms): 18 to 40 s each on 8 vCPUs (AMD EPYC).", "RPBE single point of a molecule in our DFT code, with a search for lower electronic states, 2 runs (4 to 22 atoms): 10 to 18 s each on 8 vCPUs (AMD EPYC).", "HSE06-D3(BJ) single point of a molecule in our DFT code, with a search for lower electronic states (22 atoms): 15 s on one H200.", "ωB97M-V single point of a molecule in our DFT code, with a search for lower electronic states (22 atoms): 21 s on one H200.", "HSE06-D3(BJ) single point in our DFT code, with a search for lower electronic states, 2 runs (192 atoms): 418 to 428 s each on 16 vCPUs (AMD EPYC).", "ωB97M-V single point in our DFT code, with a search for lower electronic states, 2 runs (192 atoms): 1,727 to 2,219 s each on 16 vCPUs (AMD EPYC).", "r²SCAN+rVV10 single point of a molecule in our DFT code, with a search for lower electronic states, 2 runs (48 atoms): 52 to 158 s each on 16 vCPUs (AMD EPYC, Intel Xeon).", "rev-vdW-DF2 single point of a molecule in our DFT code, with a search for lower electronic states (48 atoms): 64 s on 16 vCPUs (AMD EPYC).", "RPBE single point of a molecule in our DFT code, with a search for lower electronic states (48 atoms): 69 s on 16 vCPUs (Intel Xeon).", "HSE06-D3(BJ) single point of a molecule in our DFT code, with a search for lower electronic states (48 atoms): 15 s on one H100.", "ωB97M-V single point of a molecule in our DFT code, with a search for lower electronic states (48 atoms): 28 s on one H100.", "HSE06-D3(BJ) single point of a molecule in our DFT code, with a search for lower electronic states (4 atoms): 20 s on 8 vCPUs (AMD EPYC).", "ωB97M-V single point of a molecule in our DFT code, with a search for lower electronic states (4 atoms): 63 s on 8 vCPUs (AMD EPYC).", "r²SCAN+rVV10 single point of the bulk crystal in our DFT code, with a search for lower electronic states (8 atoms): 4 s on 16 vCPUs (AMD EPYC).", "rev-vdW-DF2 single point of the bulk crystal in our DFT code, with a search for lower electronic states (8 atoms): 4 s on 16 vCPUs (AMD EPYC).", "RPBE single point of the bulk crystal in our DFT code, with a search for lower electronic states (8 atoms): 3 s on 16 vCPUs (AMD EPYC).", "HSE06-D3(BJ) single point of the bulk crystal in our DFT code, with a search for lower electronic states (8 atoms): 42 s on 16 vCPUs (AMD EPYC).", "ωB97M-V single point of the bulk crystal in our DFT code, with a search for lower electronic states (8 atoms): 23 s on one H200."]}